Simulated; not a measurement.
{"formula": "BiMg2O4", "space_group": "Fd-3m", "property": "orbital make-up of the electronic states", "method": {"name": "r²SCAN, with Löwdin's projections of the states", "program": "our DFT code", "known_error": "In our tests on 61 crystals, our DFT code and VASP agreed within 0.05 eV on a centre and 1 point on a share nine times in ten, but another choice of orbitals often changes a share by 10 to 60% of itself, and typically moves a centre by 0.1 eV, or by 0.3 for an early metal's d and 0.7 for a metal's p."}, "notes": ["Our DFT code projects the states on free atoms' orbitals, made orthogonal by Löwdin's method, and our own script averages over energy, so counts and shares are approximate.", "A shell's centre is the mean energy of the middle 80% of its filled states, over all its element's atoms, and its marks are the means around their 10% and 90% points. Its count includes its share of the bonds, so a formally empty shell has one too.", "What a shell has below the lowest energy that is counted, as in the 2s bands of N, O and F, is left out, so its count can be short.", "Energies are from the Fermi level, and states are counted down to −12 eV, or −17 for Bi 6s. A shell may have gaps between its marks, so its centre is a mean and needn't be a level. Weight in a distant band can pull a mark far out, and the centre too.", "Densities of states are of both spins, and are converged to about 5%, except beside narrow peaks and in dips. Those at the Fermi level are averaged over about 0.1 eV, so beside a steep edge they take in its tail.", "The rest of the states lies in shells that aren't named, such as most elements' outer s, or in no orbital, as between the atoms. Most metals' empty p shells aren't projected on, so their neighbours' counts and shares take in part of that weight.", "These states are calculated without spin–orbit coupling, which would split Bi 6p.", "The remaining notes are on the crystal's structure and ground state.", "Without a U, r²SCAN can turn an insulating oxide or halide with moments into a metal.", "r²SCAN can give a metal moments that are too large, or that the real one lacks, and can choose the wrong order."], "caution": "The crystal's structure or ground state is in some doubt; see the notes after the results.", "values": {"filled_shells": {"Bi 6s": {"electrons_per_atom": 1.4, "centre_eV": -9.1, "lower_mark_eV": -10.5, "upper_mark_eV": -0.7}, "Bi 6p": {"electrons_per_atom": 1.3, "centre_eV": -4.79, "lower_mark_eV": -5.8, "upper_mark_eV": -3.3}, "O 2p": {"electrons_per_atom": 5.2, "centre_eV": -3.31, "lower_mark_eV": -5.4, "upper_mark_eV": -2.0}}, "states_at_the_fermi_level_per_eV_per_atom": 0.046, "mean_states_per_eV_per_atom_in_ranges_from_the_fermi_level": {"−1.5 to 0 eV": 0.094, "−0.3 to 0 eV": 0.16, "0 to 0.3 eV": 0.048, "0 to 1.5 eV": 0.096}, "shares_at_the_fermi_level_percent": {"O 2p": 71, "Bi 6s": 24, "Bi 6p": 1, "the rest": 4}, "states_at_the_fermi_level_per_eV_per_atom_of_its_element": {"Bi 6s": 0.077, "Bi 6p": 0.003, "O 2p": 0.056}}, "structure": {"origin_choice": 2, "cell": {"a": 8.837}, "sites": [["Bi", "8a", 0.125, 0.125, 0.125], ["Mg", "16d", 0.5, 0.5, 0.5], ["O", "32e", 0.2637, 0.2637, 0.2637]], "relaxed_in": "r²SCAN", "starting_structure": "a calculated one from the Open Quantum Materials Database"}, "ground_state": {"method": "r²SCAN", "program": "our DFT code", "energy_above_hull_meV_per_atom": 59, "magnetic_order": "antiferromagnetic"}, "notes_on_the_results": {"notes": ["Within 1.5 eV of the Fermi level the density of states, per eV and atom and averaged over about 0.1 eV, is highest (0.35) at +0.50 eV. It stays above half of that from +0.33 to +0.68 eV. Within 1.5 eV of the Fermi level it is lowest (0.000) at the upper end of that range.", "The remaining notes are on the crystal's structure and ground state.", "By the formula's charges, its Bi has a partly filled s shell, so in the real crystal those ions may split into two valences, and have no moments. In our tests the lowest forms of BaBiO₃, SrBiO₃ and BiO₂ had two Bi sites and no moments."]}, "run_times": {"this_property": ["Our DFT code, r²SCAN single point with density of states (28 atoms, 144 k-points, 968-point k-mesh for the density of states, spin-polarised): 71 s on 16 vCPUs (AMD EPYC)."]}}